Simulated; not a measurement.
{"formula": "Na2CuGaF7", "space_group": "C2/c", "property": "electric field gradients and quadrupole couplings", "method": {"name": "r²SCAN+U (U = 3 eV on Cu)", "program": "dft", "known_error": "In our tests on 74 crystals, none a known magnet or with a U, 83 quadrupole couplings lay typically 10% from the measured ones, but small ones can be far off, and in four salts with nearly degenerate d orbitals Fe's Mössbauer splittings were mostly 1.6 to 3 times too large."}, "notes": ["The gradients are for atoms at rest. Vzz is the tensor's principal value of largest size. A coupling is the size of eQVzz/h, for the isotope's tabulated quadrupole moment Q (Stone, IAEA, INDC(NDS)-0833, 2021). A site's number counts its element's sites in the structure's order.", "The gradients are those of the magnetic state, whose order, uneven filling of the orbitals or slight distortion can give a site a gradient or an asymmetry that the structure's symmetry forbids. Where it makes a site's atoms differ, the largest is given. An NQR line leaves out the hyperfine field of that order, which would split it.", "The remaining notes are on the crystal's structure and ground state.", "In our tests on five chlorides and bromides, the gap in r²SCAN with a U was up to 1.5 eV too narrow. We have tested no fluoride, whose gap may be several eV too narrow.", "r²SCAN+U can choose the wrong magnetic order, or give one to a crystal that really has none."], "caution": "Some of these results are doubtful; see the notes after them.", "values": {"sites": {"Na1": {"Vzz_1e21_V_per_m2": -2.18, "asymmetry": 0.56, "isotope": "23Na", "quadrupole_coupling_size_MHz": 5.49, "highest_NQR_line_MHz": 2.88}, "Na2": {"Vzz_1e21_V_per_m2": 0.56, "asymmetry": 0.16, "isotope": "23Na", "quadrupole_coupling_size_MHz": 1.4, "highest_NQR_line_MHz": 0.704}, "Na3": {"Vzz_1e21_V_per_m2": 0.96, "asymmetry": 0.76, "isotope": "23Na", "quadrupole_coupling_size_MHz": 2.42, "highest_NQR_line_MHz": 1.32}, "Cu1": {"Vzz_1e21_V_per_m2": -23.6, "asymmetry": 0.85, "Vzz_axis": "at 89° to its shortest bond (to F)", "isotope": "63Cu", "quadrupole_coupling_size_MHz": 125, "highest_NQR_line_MHz": 69.8}, "Cu2": {"Vzz_1e21_V_per_m2": 27.4, "asymmetry": 0.69, "Vzz_axis": "towards a neighbouring F", "isotope": "63Cu", "quadrupole_coupling_size_MHz": 146, "highest_NQR_line_MHz": 78.4}, "Ga1": {"Vzz_1e21_V_per_m2": 2.9, "asymmetry": 0.55, "isotope": "69Ga", "quadrupole_coupling_size_MHz": 12.0, "highest_NQR_line_MHz": 6.29}, "Ga2": {"Vzz_1e21_V_per_m2": 4.62, "asymmetry": 0.36, "isotope": "69Ga", "quadrupole_coupling_size_MHz": 19.1, "highest_NQR_line_MHz": 9.74}, "F1": {"Vzz_1e21_V_per_m2": 8.61, "asymmetry": 0.02}, "F2": {"Vzz_1e21_V_per_m2": 8.73, "asymmetry": 0.45}, "F3": {"Vzz_1e21_V_per_m2": 9.49, "asymmetry": 0.5}, "F4": {"Vzz_1e21_V_per_m2": 9.36, "asymmetry": 0.37}, "F5": {"Vzz_1e21_V_per_m2": 11.2, "asymmetry": 0.44}, "F6": {"Vzz_1e21_V_per_m2": 8.54, "asymmetry": 0.39}, "F7": {"Vzz_1e21_V_per_m2": 8.73, "asymmetry": 0.13}}}, "structure": {"cell": {"a": 12.389, "b": 7.251, "c": 12.79, "beta": 110.35}, "sites": [["Na", "4a", 0, 0, 0], ["Na", "4e", 0, 0.2303, 0.25], ["Na", "8f", 0.2469, 0.4572, 0.2504], ["Cu", "4b", 0, 0.5, 0], ["Cu", "4c", 0.25, 0.25, 0], ["Ga", "4d", 0.25, 0.25, 0.5], ["Ga", "4e", 0, 0.7586, 0.25], ["F", "8f", 0.0462, 0.0519, 0.6742], ["F", "8f", 0.0507, 0.43, 0.6775], ["F", "8f", 0.0917, 0.3106, 0.4599], ["F", "8f", 0.1218, 0.3276, 0.0522], ["F", "8f", 0.1567, 0.2352, 0.8488], ["F", "8f", 0.2057, 0.0173, 0.5363], ["F", "8f", 0.212, 0.1941, 0.3452]], "relaxed_in": "r²SCAN+U (U = 3 eV on Cu)", "starting_structure": "a calculated one from the Materials Project"}, "ground_state": {"method": "r²SCAN+U", "program": "dft", "energy_above_hull_meV_per_atom": 6, "magnetic_order": "antiferromagnetic"}, "notes_on_the_results": {"notes": ["By Löwdin's projections, Cu1's d orbitals hold 9.15 electrons, and dxy + dx²−y² − (dxz + dyz)/2 − dz² is −0.73, with z along the axis of Vzz; Cu2's d orbitals hold 9.13 electrons, and dxy + dx²−y² − (dxz + dyz)/2 − dz² is +0.75, with z along the axis of Vzz. These counts move charge from anions to cations, so they compare only between sites with like neighbours, and to about 0.03 electron. A positive imbalance makes Vzz more positive, but uneven p orbitals, which aren't counted, often outweigh it.", "Where the asymmetry is near 1, Vzz's sign and axis say little.", "The remaining notes are on the crystal's structure and ground state.", "The electrons with a U may settle in several states, and this is the lowest that a search found in this cell."]}, "run_times": {"this_property": ["r²SCAN+U single point with electric field gradients (44 atoms, 72 k-points, spin-polarised): 1.9 min on 16 vCPUs (AMD EPYC).", "r²SCAN+U single point (44 atoms, 72 k-points, spin-polarised): 2.5 min on 16 vCPUs (AMD EPYC).", "Together these used 70 vCPU-minutes."]}}